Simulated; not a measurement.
{"formula": "CsSbBr6", "space_group": "C2/m", "property": "refractive index and optical absorption", "method": {"name": "r²SCAN+rVV10 by independent particles, moved to HSE06's gap, without excitons, local fields, phonons or spin–orbit coupling", "program": "dft", "known_error": "In our tests on 54 crystals with direct gaps over 1.2 eV, it missed the refractive index measured below the gap by 3% on average, while Abbe numbers were about a quarter too high, and absorption near the edge was often only half the measured."}, "notes": ["If p, d or f levels of Sb form a band edge, spin–orbit coupling mixes them, which can brighten a weak or forbidden transition, though not one that parity forbids, and can shrink the spread between polarisations.", "The onsets share the error of HSE06's gap. In our tests on 31 oxides and halides of Zn, Cd, Ga, In, Ge, Sn or Sb, HSE06's gap was nearly always narrower than the measured one, by 0.55 eV on average."], "caution": "The crystal's structure or ground state is in some doubt; see the notes after the results.", "structure": {"cell": {"a": 10.115, "b": 10.019, "c": 7.14, "beta": 124.82}, "sites": [["Cs", "2a", 0, 0, 0], ["Sb", "2b", 0, 0.5, 0], ["Br", "4i", 0.1944, 0, 0.6763], ["Br", "8j", 0.0438, 0.3207, 0.7834]], "relaxed_in": "r²SCAN+rVV10", "starting_structure": "a calculated one from the Alexandria database"}, "values": {"refractive_index_at_long_wavelengths": 2.02, "electronic_permittivity": 4.08, "refractive_index_at_589_nm": 2.35, "refractive_index_at_589_nm_by_polarisation": {"nearly perpendicular to the ab plane": 2.27, "along b": 2.34, "at 8° from a": 2.43}, "birefringence_at_long_wavelengths": 0.084, "birefringence_at_589_nm": 0.165, "abbe_number": null, "onset_of_direct_absorption_at_1_per_μm_eV": 1.81, "onset_above_band_gap_eV": 0.25, "onset_of_direct_absorption_at_10_per_μm_eV": 2.35, "direct_absorption_at_589_nm_per_μm": 4.5, "efficiency_of_an_ideal_solar_cell_0.5_μm_thick_by_direct_absorption_percent": 22.5}, "ground_state": {"method": "r²SCAN+rVV10", "program": "dft", "energy_above_hull_meV_per_atom": 39, "magnetic_order": "none"}, "notes_on_the_results": {"notes": ["Every transition is moved up by 0.67 eV, which makes the least direct gap 1.68 eV, as in HSE06. The band gap in HSE06 is 1.57 eV, and without phonons nothing is absorbed between the two.", "The transition across r²SCAN+rVV10's least direct gap, at Γ, is forbidden or nearly so: its Kane energy 2|p|²/m is under 0.01 eV. No transition at that point up to 3.0 eV higher has a mean Kane energy of 1 eV.", "Some polarisation reaches 1 per μm at 1.77 eV, and at 2.00 eV all of them do, a spread of 0.23 eV. The first polarisation lies at 51° from c and the last at 16° from a, 90° apart.", "Up to 9 eV, the mean ε₂, smoothed by 0.1 eV, has peaks of 2.2 at 2.5 eV and 5.5 at 6.3 eV.", "Light of 589 nm lies above the direct gap, so the index there is the real part of a complex one, which we haven't tested and which can change fast with the wavelength. The mean index doesn't rise from 656 nm to 486, where it is 2.29 and 2.12, so it has no Abbe number.", "Sunlight (AM1.5G) offers 26.7 mA/cm² above the band gap of 1.57 eV, of which a film 500 nm thick on a mirror, with no reflection at its front, absorbs 19.4 by direct transitions. With only the radiative loss of a perfect absorber with that gap, a film's efficiency would be 22.5%.", "The remaining notes are on the crystal's structure and ground state.", "The crystal lies 39 meV per atom above another structure of this formula, one built by analogy with a form of CsSbCl₆, in space group C2/c.", "At its size, the gap in r²SCAN+rVV10 is typically 20 to 40% too narrow, by our tests, and can be under half the real one."]}, "run_times": {"this_property": ["HSE06 single point with band energies (8 atoms, 60 k-points, bands at 7 k-points): 12 s on 16 vCPUs (AMD EPYC).", "r²SCAN+rVV10 single point with independent-particle optics (8 atoms, 5×5×5 k-mesh, 84 bands, k·p interpolation between the k-points): 40 s on 4 vCPUs (AMD EPYC).", "r²SCAN+rVV10 single point with independent-particle optics (8 atoms, 5×5×5 k-mesh, 1 k-point for the optics, 15 empty bands): 20 s on 4 vCPUs (AMD EPYC).", "Together these used 7.2 vCPU-minutes."]}}